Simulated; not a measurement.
{"formula": "Sr2CaF7", "space_group": "C2/m", "property": "band gap and magnetic moments under pressure", "method": {"name": "r²SCAN, from cells of slightly less and more volume with the shape and atoms relaxed, at 0 K", "program": "dft", "known_error": "In our tests of r²SCAN on nine mostly stiff crystals without moments, the gap's dE/d ln V was on average 1.0 eV from the measured one and its dE/dP 7 meV per GPa, though a soft crystal's error per GPa can be many times that, and those tests say nothing of a magnet's slopes."}, "notes": ["The remaining notes are on the crystal's structure and ground state.", "Where the moments lie on non-metals, the gap in r²SCAN can be far narrower than a hybrid functional's.", "r²SCAN can choose the wrong magnetic order, or give one to a crystal that really has none."], "caution": "Some of these results are doubtful; see the notes after them.", "values": {"gap_slope_with_pressure_meV_per_GPa": 5.6, "gap_slope_with_log_volume_eV": -0.44, "least_direct_gap_slope_with_log_volume_eV": -0.5, "log_moment_slope_with_log_volume": 0.05, "hydrostatic_bulk_modulus_GPa": 78.1}, "structure": {"cell": {"a": 7.019, "b": 4.021, "c": 9.998, "beta": 92.13}, "sites": [["Sr", "4i", 0.3182, 0, 0.6769], ["Ca", "2a", 0, 0, 0], ["F", "2c", 0, 0, 0.5], ["F", "4i", 0.0111, 0, 0.2298], ["F", "4i", 0.3297, 0, 0.927], ["F", "4i", 0.3533, 0, 0.4076]], "relaxed_in": "r²SCAN", "starting_structure": "a calculated one from the Alexandria database"}, "ground_state": {"method": "r²SCAN", "program": "dft", "energy_above_hull_meV_per_atom": 65, "band_gap_eV": 0.2, "magnetic_order": "ferromagnetic", "kind_of_order_is_decided_in_this_method": false}, "notes_on_the_results": {"notes": ["With 1% less and more volume (steps of 0.01 in ln V), and the shape and atoms relaxed, in the same magnetic order, the pressure changes by +0.80 and −0.76 GPa, which is a bulk modulus of 78.1 GPa. Each 1% of volume changes a by 0.31%, b by 0.33% and c by 0.36%, and the angles too.", "The r²SCAN gap changes by +6 meV when squeezed and by −3 meV when stretched, so dE/d ln V is −0.44 eV and dE/dP is 5.6 meV per GPa. The two sides differ, so that slope is rough.", "The least direct gap changes by +6 meV when squeezed and by −4 meV when stretched, so its dE/d ln V is −0.50 eV and its dE/dP is 6.4 meV per GPa.", "The integral of the spin density's size, which is 0.11 μB per atom, changes by −0.05% when squeezed and by +0.05% when stretched, so d ln m/d ln V is 0.05. The net moment doesn't change.", "A small strain leads to a lower energy, so the structure may be unstable, and these results are for it with its symmetry kept.", "A slope of under 1 eV in the volume is within the method's error, so even its sign is unsure.", "The remaining notes are on the crystal's structure and ground state.", "The crystal's relaxation began in space group R-3m with 10 atoms in the primitive cell, and didn't keep that symmetry.", "The magnetic order is undecided, since the lowest states are too close to rank with confidence."]}, "run_times": {"this_property": ["r²SCAN relaxation in a fixed cell, 7 runs (20 atoms, 150 k-points, spin-polarised): from 17 s (1 step) to 43 s (5 steps) on 16 vCPUs, summing to 4.0 min.", "r²SCAN single point, 3 runs (10 atoms, 243 k-points, spin-polarised): 7 to 8 s each on 16 vCPUs (AMD EPYC), summing to 23 s.", "r²SCAN single point with band energies, 3 runs (10 atoms, 243 k-points, bands at 269 k-points, spin-polarised): 13 to 17 s each on 16 vCPUs, summing to 43 s.", "Together these used 81 vCPU-minutes."]}}